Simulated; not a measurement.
{"formula": "La3PuS4", "space_group": "C2/m", "property": "orbital make-up of the electronic states", "method": {"name": "r²SCAN, with Löwdin's projections of the states", "program": "our DFT code", "known_error": "In our tests on 61 crystals, our DFT code and VASP agreed within 0.05 eV on a centre and 1 point on a share nine times in ten, but another choice of orbitals often changes a share by 10 to 60% of itself, and typically moves a centre by 0.1 eV, or by 0.3 for an early metal's d and 0.7 for a metal's p."}, "notes": ["Our DFT code projects the states on free atoms' orbitals, made orthogonal by Löwdin's method, and our own script averages over energy, so counts and shares are approximate.", "A shell's centre is the mean energy of the middle 80% of its filled states, over all its element's atoms, and its marks are the means around their 10% and 90% points. Its count includes its share of the bonds, so a formally empty shell has one too.", "Energies are from the Fermi level, and states are counted down to −12 eV, or −17 for La 5d, Pu 6d and S 3p. A shell may have gaps between its marks, so its centre is a mean and needn't be a level. Weight in a distant band can pull a mark far out, and the centre too.", "In reality the 5f states of Pu are much changed by spin–orbit coupling and by correlation, which are left out, so their figures are only a rough guide.", "Densities of states are of both spins, and are converged to about 5%, except beside narrow peaks and in dips. Those at the Fermi level are averaged over about 0.1 eV, so beside a steep edge they take in its tail.", "The rest of the states lies in shells that aren't named, such as most elements' outer s, or in no orbital, as between the atoms. Most metals' empty p shells aren't projected on, so their neighbours' counts and shares take in part of that weight.", "The d shells of La and Pu are wide enough to take in part of the neighbours' states, so their weight in the filled states and at the Fermi level can be too high.", "The f shell of La is empty in the free atom, so its count is mixed in from other states, and its weight in the filled states and at the Fermi level depends much on the projection.", "The remaining notes are on the crystal's structure and ground state.", "A partly filled 5f shell has several states in r²SCAN, and a calculation can end in one that is up to 0.1 eV per atom above the lowest, with another gap and another ranking of the magnetic orders. In our tests, r²SCAN's volumes for metals with moments on plutonium ran from 6% too small to 10% too large.", "The ground state's moments on plutonium are the spins alone, without the orbital moments that spin–orbit coupling brings. The real moments on plutonium, and their order, may be quite different, and in many such metals they vanish.", "DFT can miss strong correlation in the 5f bands of plutonium, so the real states at the Fermi level may be quite different.", "r²SCAN can give a metal moments that are too large, or that the real one lacks, and can choose the wrong order."], "values": {"filled_shells": {"La 5d": {"electrons_per_atom": 2.1, "centre_eV": null, "lower_mark_eV": null, "upper_mark_eV": -0.4}, "La 4f": {"electrons_per_atom": 0.2, "centre_eV": -2.52, "lower_mark_eV": -5.0, "upper_mark_eV": -0.2}, "Pu 6d": {"electrons_per_atom": 2.0, "centre_eV": null, "lower_mark_eV": null, "upper_mark_eV": -0.5}, "Pu 5f": {"electrons_per_atom": 5.6, "centre_eV": -0.9, "lower_mark_eV": -1.8, "upper_mark_eV": -0.3}, "S 3p": {"electrons_per_atom": 4.4, "centre_eV": -4.67, "lower_mark_eV": -5.6, "upper_mark_eV": -4.0}}, "states_at_the_fermi_level_per_eV_per_atom": 0.58, "mean_states_per_eV_per_atom_in_ranges_from_the_fermi_level": {"−1.5 to 0 eV": 0.72, "−0.3 to 0 eV": 0.48, "0 to 0.3 eV": 0.76, "0 to 1.5 eV": 0.9}, "shares_at_the_fermi_level_percent": {"Pu 5f": 38, "La 5d": 36, "La 4f": 10, "Pu 6d": 8, "S 3p": 5, "the rest": 4}, "states_at_the_fermi_level_per_eV_per_atom_of_its_element": {"La 5d": 0.55, "La 4f": 0.15, "Pu 6d": 0.37, "Pu 5f": 1.76, "S 3p": 0.061}}, "structure": {"cell": {"a": 13.695, "b": 4.119, "c": 7.154, "beta": 100.06}, "sites": [["La", "2a", 0, 0, 0], ["La", "4i", 0.2517, 0, 0.75], ["Pu", "2d", 0, 0.5, 0.5], ["S", "4i", 0.1204, 0, 0.3807], ["S", "4i", 0.3761, 0, 0.1321]], "relaxed_in": "r²SCAN", "starting_structure": "a guess, made by putting other elements into another crystal's structure, and relaxing or resizing it with learned potentials"}, "ground_state": {"method": "r²SCAN", "program": "our DFT code", "energy_above_hull_meV_per_atom": 6, "magnetic_order": "antiferromagnetic"}, "notes_on_the_results": {"notes": ["Part of La 5d lies far down, among the s bands, which pull its lower mark down to −9.8 eV, and can pull its centre too, which comes out at −3.47 eV, so neither is given as a value.", "Part of Pu 6d lies far down, among the s bands, which pull its lower mark down to −13.2 eV, and can pull its centre too, which comes out at −4.69 eV, so neither is given as a value.", "Within 1.5 eV of the Fermi level the density of states, per eV and atom and averaged over about 0.1 eV, is highest (2.28) at the upper end of that range. Within 1.5 eV of the Fermi level it is lowest (0.36) at the lower end of that range."]}, "run_times": {"this_property": ["Our DFT code, r²SCAN single point with density of states (16 atoms, 9×9×9 k-mesh, 17×17×17 k-mesh for the density of states, spin-polarised): 4.9 min on 16 vCPUs (AMD EPYC)."]}}